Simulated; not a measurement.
{"step": "RhO(cod)* → Rh(cod)* + O*", "abbreviations": {"cod": "1,5-cyclooctadiene, C8H12"}, "face": "Rh(211)", "about": "Part of a network of reactions for the thermal atomic layer deposition of Rh on itself. The slab was cut from the crystal at rev-vdW-DF2's lattice (a = 3.811 Å), and is 8.4 Å thick, with its lowest 50% of atoms held. It has (111) terraces three atoms wide, between (100) steps. In rev-vdW-DF2's tests of this slab with Cl, CO and an adatom, a finer k-mesh than the energies' moved an energy of adsorption by up to 0.02 eV (1.3%), a wider cell (where the site was the same) by 0.006 eV (0.4%), and more held layers by 0.03 eV (1.7%), where the percentages are of those energies' mean size. The clean slab has no moment in rev-vdW-DF2, but r²SCAN+rVV10 has a magnetic state that is 2 meV an atom lower, which isn't used.", "method": "Plane-wave PAW DFT in our DFT code. rev-vdW-DF2 made the structures and vibrations, from starts that learned potentials proposed, and r²SCAN+rVV10, optB88-vdW and RPBE are single points on those structures. optB88-vdW is close kin to rev-vdW-DF2, so their agreement shows little, and RPBE has no dispersion, so it binds large fragments too weakly. A star marks what is adsorbed. Each fragment is alone in its cell on a clean face, where a film that grows is crowded and rough. Energies are electronic, with no zero-point energy unless they say so. The slab is Rh120, with its lowest 60 atoms held, in a cell of 1.78 nm² by 27.5 Å, with a dipole correction. Its k-mesh is 2×2 shifted for structures and 2×2 shifted for energies, which are extrapolated from a Gaussian smearing of 0.2 eV. Each energy had a search for lower electronic states. rev-vdW-DF2's also tested for a magnet, and the other methods have spin only where it found one. Wavenumbers are with the slab held still, so by the reduced mass the stretch of a bond to one of its atoms is too low, by up to about half where that atom is much the lighter. Reactants and products are each at their lowest found, and apart, from runs that aren't among those timed here. Atoms count as bonded within 1.22 times the sum of their covalent radii plus 0.1 Å, and hollows of different stacking aren't told apart.", "search": "The learned potential PET-MAD began 18 scans and 40 guesses with the bonds half made, and refined the lowest, which it also tried at 24 other places. Another learned potential climbed from 32 copies of the lowest tops. DFT tried 4 of the lowest paths, and a lower one may exist. Moves between sites and conformers are taken to be faster than the step. One calculator jumped between all these structures, which is the likely cause of any warning on its trajectory's energy.", "known_errors": ["Against 15 barriers of small molecules on Ru, Rh, Ir and NiAl, derived from measurements (three are those of functionals that match molecular beams, one of them RPBE), the mean absolute error was 0.41 eV (46% of the mean size) in rev-vdW-DF2, 0.50 (55%) in r²SCAN+rVV10, 0.35 (39%) in optB88-vdW and 0.16 (18%) in RPBE. On average rev-vdW-DF2 put the 7 from the gas 0.56 eV (77%) too low, the 5 splittings on the surface 0.29 eV (31%) too low and the 3 recombinations 0.28 eV (22%) too high. In rev-vdW-DF2, 29 differences between them of over 0.2 eV (0.87 on average) were 58% off, and 86% had the right sign. So rev-vdW-DF2 missed our pass mark (0.2 eV and 25%, with differences under 50% off and 85% right in sign). RPBE met it. Trends between faces are barely tested. No measured case had a halogen, a precursor or a large ligand, or was on Mo or a silicide.", "In all 26 whole reactions that were checked against tabulated enthalpies (of metal halides, carbonyls and RuO₄), all four methods put the way from the gaseous precursor to the film too far uphill, by a mean 1.6 to 1.9 eV a molecule (47% to 57% of the mean size). Their spread doesn't show this error, and how it's shared among the steps is unknown.", "A random 162 steps were searched again on PET-MAD alone, about three times as hard and from another seed. In rev-vdW-DF2 its top was over 0.1 eV lower (about 14% of a typical barrier) in 24, and that much higher in 11. Only 10 of the lower ones were converged saddles that lead to the products, and those were at most 0.5 eV lower.", "As a test of the program alone, VASP made r²SCAN+rVV10 single points on the same structures for 1099 steps of smaller fragments without spin. Its barriers differed from our DFT code's by a mean 0.004 eV (0.6% of their mean size), and by at most 0.03."], "outcome": "The top is a saddle that was converged on DFT's forces, with a negative curvature along its mode. DFT relaxations from its two sides gave the structures before and after it. Those could stop at 0.05 eV/Å, so either may be a shelf and no true minimum.", "top_above_the_reactants_eV": {"rev-vdW-DF2": 0.26, "r²SCAN+rVV10": 0.29, "optB88-vdW": 0.25, "RPBE": 0.2, "range": "0.09 eV, 36% of their mean size (0.04 eV without RPBE)"}, "reaction_energy_eV": {"rev-vdW-DF2": -0.41, "r²SCAN+rVV10": -0.39, "optB88-vdW": -0.38, "RPBE": -0.59, "range": "0.21 eV, 47% of their mean size (0.03 eV without RPBE)", "signs": "agree"}, "rates": {"about": "By transition-state theory, at kT/h over the highest in free energy of the top and the two sides, with no tunnelling, diffusion or count of equivalent paths. Where two fragments meet, a constant is per site, and is to be multiplied by both coverages. The adsorbate's atoms vibrate harmonically on a rigid slab, with imaginary modes and those under 50 cm⁻¹ raised to that, which understates the entropy of what is loosely bound.", "°C": [200, 300, 400], "forward": {"rev-vdW-DF2_zero_point_change_to_the_top_eV": -0.03, "rev-vdW-DF2_prefactor_over_the_top_at_300_°C_per_s": "6.9e+12", "log10_rate_constant_per_s": {"rev-vdW-DF2": [10.3, 10.8, 11.1], "r²SCAN+rVV10": [9.9, 10.5, 10.8], "optB88-vdW": [10.4, 10.9, 11.2], "RPBE": [11.0, 11.3, 11.6], "range": [1.1, 0.8, 0.8], "range_without_RPBE": [0.5, 0.4, 0.4]}}, "backward": {"rev-vdW-DF2_zero_point_change_to_the_top_eV": -0.01, "rev-vdW-DF2_prefactor_over_the_top_at_300_°C_per_s": "2.0e+12", "log10_rate_constant_per_s": {"rev-vdW-DF2": [5.3, 6.5, 7.4], "r²SCAN+rVV10": [5.0, 6.3, 7.2], "optB88-vdW": [5.8, 6.9, 7.7], "RPBE": [4.0, 5.5, 6.5], "range": [1.8, 1.4, 1.2], "range_without_RPBE": [0.8, 0.6, 0.5]}}}, "in_rev-vdW-DF2": {"apart": {"RhO(cod)*": "Rh to 5 Rh; O to 2 Rh", "Rh(cod)*": "Rh to 5 Rh", "O*": "O to 2 Rh"}, "along_the_path": {"before": {"eV_against_the_top_on_the_structures_mesh": -0.27, "parting_Rh1–O22_Å": 2.13, "bonded": "Rh to 5 Rh; O to 2 Rh"}, "top": {"eV_against_the_top_on_the_structures_mesh": 0.0, "parting_Rh1–O22_Å": 2.78, "bonded": "Rh to 5 Rh; O to 2 Rh"}, "after": {"eV_against_the_top_on_the_structures_mesh": -0.41, "parting_Rh1–O22_Å": 3.39, "bonded": "Rh to 5 Rh; O to 3 Rh"}}, "at_the_top": {"bonds_to_the_slab_Å": {"Rh1–Rh(s)": [2.66, 2.68, 2.69, 2.88, 2.88], "O22–Rh(s)": [1.92, 1.92]}, "own_bonds_Å": {"Rh1–C2": 2.19, "Rh1–C4": 2.19, "C2–C4": 1.41, "C4–C6": 1.52, "C6–C9": 1.54, "Rh1–C12": 2.19, "C9–C12": 1.51, "Rh1–C14": 2.21, "C12–C14": 1.4, "C14–C16": 1.51, "C2–C19": 1.5, "C16–C19": 1.54}, "bader_charge_e": -0.43, "bader_charges_e": {"Rh1": 0.27, "C2": -0.08, "C4": -0.08, "C6": 0.05, "C9": 0.04, "C12": -0.07, "C14": -0.08, "C16": 0.06, "C19": 0.05, "O22": -0.75}, "work_function_eV": {"clean": 5.14, "with_it": 4.59}, "d_band_centre_of_the_bonded_atoms_when_clean_eV": -1.76, "largest_move_of_a_slab_atom_Å": 0.11, "wavenumbers_cm-1": "154i 44 69 74 96 106 119 179 194 231 242 288 302 342 393 395 444 478 514 524 654 665 754 758 796 812 825 848 865 923 944 960 967 998 1045 1073 1138 1155 1163 1194 1211 1219 1266 1282 1300 1324 1335 1344 1376 1409 1426 1451 1462 1472 2741 2857 2897 2898 2910 2923 2949 2960 2962 2982 2998 3008", "structure_Å": "Rh1 0.00 0.00 0.96; C2 -0.50 1.46 2.52; H3 -1.16 2.21 2.06; C4 0.87 1.56 2.22; H5 1.14 2.40 1.55; C6 2.01 1.06 3.09; H7 2.89 1.72 2.92; H8 1.74 1.18 4.15; C9 2.42 -0.39 2.79; H10 2.83 -0.88 3.70; H11 3.26 -0.39 2.05; C12 1.32 -1.24 2.21; H13 1.66 -2.08 1.58; C14 0.02 -1.32 2.74; H15 -0.58 -2.19 2.44; C16 -0.41 -0.61 4.00; H17 0.46 -0.48 4.66; H18 -1.12 -1.25 4.55; C19 -1.08 0.75 3.71; H20 -2.15 0.58 3.51; H21 -1.03 1.41 4.60; O22 -2.69 -0.56 1.40; Rh(s) -0.39 1.30 -1.34; Rh(s) 0.15 -1.36 -1.35; Rh(s) 2.03 0.41 -0.70; Rh(s) -2.61 0.86 0.11; Rh(s) -2.05 -1.83 0.11"}}, "notes": ["Whatever has over nine atoms other than H is in a wider cell than the rest. Each energy is taken against its own cell's clean slab."], "run_times": ["a search for a fragment's poses with the learned potential PET-MAD (142 atoms): 1,507 s on 16 vCPUs (AMD EPYC).", "a search for a step's saddles with the learned potential PET-MAD (142 atoms): 1,558 s on 16 vCPUs (Intel Xeon).", "rev-vdW-DF2 search for a saddle and its ends in our DFT code, with the learned potential PET-MAD choosing the steps, 2 runs (142 atoms): 1,351 to 3,422 s each on 16 vCPUs (AMD EPYC, Intel Xeon).", "rev-vdW-DF2 relaxation of a slab in our DFT code (120 atoms): 124 s on 16 vCPUs (AMD EPYC).", "rev-vdW-DF2 single point on a slab in our DFT code, with a search for lower electronic states, 3 runs (120 to 142 atoms): 92 to 2,248 s each on 16 vCPUs (AMD EPYC, Intel Xeon).", "r²SCAN+rVV10 single point on a slab in our DFT code, with a search for lower electronic states, 2 runs (120 to 142 atoms): 231 to 717 s each on 16 vCPUs (AMD EPYC).", "optB88-vdW single point on a slab in our DFT code, with a search for lower electronic states, 2 runs (120 to 142 atoms): 146 to 150 s each on 16 vCPUs (AMD EPYC).", "RPBE single point on a slab in our DFT code, with a search for lower electronic states, 2 runs (120 to 142 atoms): 76 to 222 s each on 16 vCPUs (AMD EPYC, Intel Xeon).", "searches for saddles and their ends with a learned potential, and not DFT (142 atoms): 33 s on one shared H100.", "rev-vdW-DF2 force constants of an adsorbate by finite differences in our DFT code, 4 runs (142 atoms): 1,581 to 5,564 s each on 16 vCPUs (AMD EPYC, Intel Xeon)."]}